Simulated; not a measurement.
{"formula": "YRhGe2", "space_group": "Immm", "property": "phonon-limited electrical resistivity", "method": {"name": "Harmonic phonons and their coupling to the electrons by linear response in r²SCAN, without spin–orbit coupling, and then the Boltzmann equation, whose result our own script scales to the converged plasma energy", "program": "dft", "known_error": "In our tests it gave 0.35 to 1.6 times the measured resistivities of 37 compounds, and typically 0.85 times."}, "notes": ["The mesh of phonons stands for a supercell 13 Å wide. The electrons' smearing of 0.4 eV, with which the phonons were calculated, can hide a weak charge-density wave. For the sums over the Fermi surface, the phonons and their coupling were interpolated onto a much denser mesh.", "The resistivity that is given without an axis is the inverse of the conductivity's mean over directions, the mean free path is a mean too, and the plasma energy a root mean square.", "In our tests on 20 superconductors, λ in r²SCAN was typically 1.5 times the value inferred from experiment."], "caution": "Some of these results are doubtful; see the notes after them.", "values": {"resistivity_300K_microohm_cm": 36, "resistivity_by_axis_300K_microohm_cm": {"a": 17, "b": 100, "c": 74}, "resistivity_rise_300K_percent_per_K": 0.35, "resistivity_77K_microohm_cm": 6.4, "resistivity_of_8nm_wire_along_best_of_three_axes_300K_microohm_cm": 23, "current_weighted_mean_free_path_300K_nm": 7.8, "drude_lifetime_300K_fs": 13, "electronic_thermal_conductivity_by_wiedemann_franz_300K_W_per_m_K": 20, "plasma_energy_eV": 3.2, "plasma_energy_by_axis_eV": {"a": 4.8, "b": 1.9, "c": 2.2}, "root_mean_square_fermi_speed_1e6_m_per_s": 0.56, "states_of_both_spins_at_fermi_level_per_eV_per_atom": 0.24, "electron_phonon_coupling_lambda": 0.32, "transport_electron_phonon_coupling": 0.33, "phonon_energy_below_which_half_of_the_transport_coupling_lies_meV": 13, "phonon_energy_below_which_half_of_the_resistivity_at_77K_lies_meV": 12}, "structure": {"cell": {"a": 4.271, "b": 8.854, "c": 15.916}, "sites": [["Y", "4g", 0, 0.2364, 0], ["Y", "4i", 0, 0, 0.206], ["Rh", "8l", 0, 0.2481, 0.3534], ["Ge", "4i", 0, 0, 0.4214], ["Ge", "4j", 0.5, 0, 0.0773], ["Ge", "8l", 0, 0.3464, 0.1983]], "relaxed_in": "r²SCAN", "starting_structure": "a calculated one from the Open Quantum Materials Database"}, "ground_state": {"method": "r²SCAN", "program": "dft", "energy_above_hull_meV_per_atom": 0, "magnetic_order": "none"}, "notes_on_the_results": {"notes": ["In μΩ cm, the resistivity is 1207 times the transport coupling, λ_tr, over the square of the plasma energy in eV, times 0.97 for how fully 300 K excites the phonons, and times 0.99 for the rest: the current favours the states that scatter least, and the bands change within kT of the Fermi level. The rise with temperature and the value at 77 K are by Ziman's formula, which at 77 K lay 10 to 80% above the full Boltzmann equation in our tests.", "The wire is a square one along a, the best of three directions at right angles, whose walls scatter every electron diffusely. Wires in other directions may differ: in our two tests on cubic metals, they gave up to 7% more in NiAl, and about twice as much in ReO₃.", "The mean free path isn't scaled to the converged plasma energy, and its convergence with the mesh for the Fermi surface wasn't checked. With an eighth of the points on the mesh for the Fermi surface, the resistivity comes out 1% higher, and the wire's differs by 1%. The full mesh's density of states is within 3% of the converged one. The phonons' own mesh wasn't refined. The phonons were calculated directly at none of the wavevectors that would double the primitive cell, so an instability there could be missed.", "The remaining notes are on the crystal's structure and ground state.", "Learned potentials relaxed some other structures of this formula and put them higher, and DFT didn't calculate them, so one may still be lower."]}, "run_times": {"this_property": ["r²SCAN single point (16 atoms, 40 k-points): 12 s on 4 vCPUs (Intel Xeon).", "r²SCAN single point (16 atoms, 288 k-points): 6 s on 16 vCPUs (AMD EPYC).", "r²SCAN relaxation (16 atoms, 135 k-points, 4 steps): 7 s on 16 vCPUs (AMD EPYC).", "r²SCAN DFPT electron–phonon coupling with its ground state, Boltzmann resistivity and Eliashberg equations (16 atoms, 243 k-points, 9-point q-mesh, 4,608-point fine k- and q-mesh): 99 min on 60 vCPUs (Intel Xeon).", "Together these used 99 vCPU-hours."]}}